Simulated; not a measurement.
{"property": "hyperfine couplings of a paramagnetic defect, as ESR and ENDOR would see them", "host": "β-Si₃N₄", "formula": "Si3N4", "defect": "Y on a site of Si", "symbol": "Y_Si", "charge": 1, "spin_S": "1", "method": "Every coupling is calculated by DFT, and not measured, in the plane-wave PAW program VASP 6.6.1 (a patched build), with the tensors as in Szász, Hornos, Marsman and Gali (Phys. Rev. B 88, 075202). Each is under its method's name: the screened hybrid HSE06; DD-PBE0, an unscreened hybrid with a share of 1/ε∞ = 0.248 of exact exchange (with ε∞ from r²SCAN in our DFT code); the meta-GGA r²SCAN; or the GGA PBEsol. With less exact exchange a trapped carrier tends to spread further. The cell has 168 sites, on r²SCAN's lattice from our DFT code, with the Γ point alone, a cutoff of 400 eV and the PAW files N, Si_GW and Y_sv. The starting structure and the spin came from an earlier search over sites, shapes and spins, in r²SCAN and HSE06 in our DFT code. HSE06 relaxed it at that spin, aiming at forces under 0.05 eV/Å. Each method was then made self-consistent at that one structure and spin, from HSE06's orbitals. The contact term includes VASP's perturbative term for the core's polarisation at N, which VASP finds with a GGA's potential in every method. It leaves out the frozen core's polarisation at Si and Y. The calculation is scalar-relativistic, with no spin–orbit coupling, and so has no g shift and no orbital term. It has no vibrations either. Nuclear spins, moments and abundances are from EasySpin's table, after Stone (IAEA INDC(NDS)-0658 and 0650).", "lab_check": "For nuclei other than transition-metal guests' own, the method passed its check against 73 measured couplings of 45 centres: HSE06's median error in a coupling's size was 7%, with 65 within 30%. DD-PBE0's was 7%, r²SCAN's 10% and PBEsol's 19%. HSE06's median error in 16 measured quadrupole couplings' sizes was 8%, and 58 of 71 centres had the point group of their source's model. Signs weren't checked, and many of the measured values were read from abstracts or from others' tables. Another 8 measured centres have no finished calculation.", "known_error": "In tests in HSE06 on a few centres, the largest coupling of the atom with the most spin changed by up to 7% in a cell twice as large (5 centres, in SiC, AlN, Si₃N₄ and HfO₂), by up to 3% with a higher cutoff and finer grids (9 centres), and by under 1% when relaxed further (10). In the first two of those tests, weaker couplings changed by up to 11% and 6%. All of those were at the Γ point. For five more centres in smaller cells of InGaZnO₄, In₂O₃ and ZnO, three of them at a mean-value point, the higher cutoff and finer grids changed none by over 4%. In narrower gaps the spin reaches further, and the errors are larger: for Se⁺ in Si, in PBEsol, 512 sites on a mesh changed the nearest Si's coupling by about 20%, and a weaker one by over a factor of two. Each PAW file was tested on a few small radicals or free ions, against all-electron X2C in PySCF in the same functional, with the coupling's operator by our own code. Each isotope below has VASP's error in a for the worst test with s-like spin, and for the worst with pure p or d spin, whose a comes from polarisation alone, where there was such a test. Those errors are percentages of the all-electron HSE06 value, and a positive one lies on the side away from zero. With p or d spin, much of r²SCAN's and PBEsol's difference from HSE06 in a is this error in the core's treatment, so b and the atoms' spins compare the functionals more fairly. The field gradients weren't tested in that way. Quadrupole couplings of B, Zn, Ga, Ge and In may be somewhat off. Searching 47 defects again, with three times the random moves, found a state that was over 0.1 eV lower at 5 of their 154 stable charges (3%), all in oxides.", "definitions": "Couplings are for H = S·A·I, with the state's whole spin S, and include the sign of the isotope's magnetic moment. The isotropic part a is the contact term. The axial part b is half of the dipolar principal value of largest size, so an axial tensor has a + 2b along its axis and a − b across it. At g = 2, 28.0 MHz splits a line by 1 mT. Vzz is the electric field gradient's principal value of largest size, and η is |Vxx − Vyy|/|Vzz|. In the methods other than HSE06, b and Vzz are from the principal values whose axes lie nearest to HSE06's. An atom's spin is the net spin, in electrons, of all the space that is nearer to it than to any other atom, so a vacancy's is shared among its neighbours. The parts by angular momentum are those within its PAW sphere, which misses much of a diffuse orbital and can take in some of a neighbour's. Places are in Å from the defect's middle. They and the axes are in the Cartesian frame of the primitive cell below. A small v is a vacancy.", "structure_in_HSE06": {"in_words": "One Y lies between the sites, with 7 N at 2.20 to 2.91 Å. A 4-fold site of Si is empty, 2.09 Å from the Y.", "atoms_as_element_x_y_z_spin": ["Y -0.94 0.47 0.00 0.00", "N -0.49 -1.69 0.00 0.03", "N 0.68 0.62 1.55 0.01", "N 0.68 0.62 -1.55 0.01", "N 2.51 -1.66 0.00 1.48", "N -0.09 2.72 0.00 0.00"]}, "spin_on_all_atoms_by_element": {"HSE06": {"N": 2.0, "Si": 0.0, "Y": 0.0}, "DD-PBE0": {"N": 2.0, "Si": 0.0, "Y": 0.0}, "r²SCAN": {"N": 2.0, "Si": 0.0, "Y": 0.0}, "PBEsol": {"N": 1.96, "Si": 0.04, "Y": 0.0}}, "isotopes": {"⁸⁹Y": {"I": "1/2", "γ/2π_MHz/T": -2.095, "natural_abundance_percent": 100.0, "tests_on_radicals": {"with pure d spin": "none", "with s-like spin": {"all_electron_a_in_HSE06_MHz": -782, "VASP's_error_percent": {"HSE06": 3, "r²SCAN": 4, "PBEsol": 3}}, "VASP's_error_in_b_in_HSE06_percent": 8}}, "¹⁴N": {"I": "1", "γ/2π_MHz/T": 3.078, "Q_barn": 0.02044, "natural_abundance_percent": 99.632, "tests_on_radicals": {"with s-like spin": {"all_electron_a_in_HSE06_MHz": 127, "VASP's_error_percent": {"HSE06": 2, "r²SCAN": 13, "PBEsol": 5}}, "with pure p spin": {"all_electron_a_in_HSE06_MHz": 26.2, "VASP's_error_percent": {"HSE06": 6, "r²SCAN": 67, "PBEsol": 22}}, "VASP's_error_in_b_in_HSE06_percent": 3}}, "²⁹Si": {"I": "1/2", "γ/2π_MHz/T": -8.465, "natural_abundance_percent": 4.6832, "tests_on_radicals": {"with s-like spin": {"all_electron_a_in_HSE06_MHz": -416, "VASP's_error_percent": {"HSE06": 1, "r²SCAN": -5, "PBEsol": 2}}, "with pure p spin": {"all_electron_a_in_HSE06_MHz": -145, "VASP's_error_percent": {"HSE06": 3, "r²SCAN": -15, "PBEsol": 8}}, "VASP's_error_in_b_in_HSE06_percent": -1}}}, "about_the_shells": "No symmetry was imposed on the runs. The approximate point group has those of the crystal's operations that keep the nearby atoms within 0.07 Å (0.2 Å in a flexible network, if its bonds match), and the main spins and their couplings within 15%, in HSE06 or on a mesh if one was run. Spins and tensors are averaged over it, since the supercell and its k-point often have less symmetry than the defect. Where they split like nuclei by more than that, the group found is too low. A shell is the nuclei of one element that lie about as far from the defect's middle and whose principal values match within about 5% of the largest, by symmetry or by chance. Its values are their mean, and its place, neighbours and axis are those of one of them. Only the defect's own atoms, those with the most spin and the most strongly coupled are given, and none that lies nearly as close to the defect's image in the next cell. The values are for one frozen structure, whose spin can be gathered on fewer atoms than ESR finds. A real centre that hops or tunnels between like distortions shows their average, and one on another of the host's sites may differ.", "approximate_point_group": "Cs", "shells": [{"nucleus": "⁸⁹Y", "count": 1, "role": "the defect's own", "place_Å": "-0.94 0.47 0.00", "from_the_nearest_atom_with_the_most_spin_Å": 4.05, "neighbours": "7 N at 2.20 to 2.91 Å", "spin_on_each_atom": {"HSE06": 0.0, "DD-PBE0": 0.0, "r²SCAN": 0.001, "PBEsol": 0.001}, "isotropic_a_MHz": {"HSE06": 0.25, "DD-PBE0": 0.2, "r²SCAN": 0.15, "PBEsol": 0.42}, "axial_b_MHz": {"HSE06": -0.08, "DD-PBE0": -0.08, "r²SCAN": -0.08, "PBEsol": -0.09}, "principal_values_in_HSE06_MHz": [0.34, 0.31, 0.09], "axis_of_b_in_HSE06": "0.97 -0.23 0.00"}, {"nucleus": "¹⁴N", "count": 1, "role": "the one with the most spin in HSE06", "place_Å": "2.51 -1.66 0.00", "neighbours": "2 Si at 1.78 Å", "spin_on_each_atom": {"HSE06": 1.476, "DD-PBE0": 1.48, "r²SCAN": 1.381, "PBEsol": 1.231}, "spin_in_its_sphere_in_HSE06": {"s": 0.044, "p": 1.008}, "isotropic_a_MHz": {"HSE06": 35.7, "DD-PBE0": 35.4, "r²SCAN": 53.4, "PBEsol": 26.7}, "core's_part_of_a_in_HSE06_MHz": -37.8, "axial_b_MHz": {"HSE06": -19.0, "DD-PBE0": -19.1, "r²SCAN": -18.0, "PBEsol": -15.4}, "principal_values_in_HSE06_MHz": [55.0, 54.6, -2.37], "axis_of_b_in_HSE06": "0.61 0.79 0.00", "quadrupole_coupling_eQVzz/h_MHz": {"HSE06": -3.41, "DD-PBE0": -3.44, "r²SCAN": -2.94, "PBEsol": -2.29}, "η_in_HSE06": 0.16}, {"nucleus": "²⁹Si", "count": 1, "place_Å": "2.05 -3.38 0.00", "from_the_nearest_atom_with_the_most_spin_Å": 1.78, "neighbours": "4 N at 1.70 to 1.78 Å", "spin_on_each_atom": {"HSE06": -0.003, "DD-PBE0": -0.003, "r²SCAN": -0.006, "PBEsol": 0.004}, "spin_in_its_sphere_in_HSE06": {"s": -0.005, "p": -0.012, "d": 0.008}, "isotropic_a_MHz": {"HSE06": 21.2, "DD-PBE0": 21.2, "r²SCAN": 22.0, "PBEsol": 16.4}, "axial_b_MHz": {"HSE06": -0.76, "DD-PBE0": -0.77, "r²SCAN": -0.53, "PBEsol": -0.73}, "principal_values_in_HSE06_MHz": [22.4, 21.6, 19.7], "axis_of_b_in_HSE06": "0.42 0.91 0.00"}, {"nucleus": "²⁹Si", "count": 1, "place_Å": "4.04 -0.74 0.00", "from_the_nearest_atom_with_the_most_spin_Å": 1.78, "neighbours": "4 N at 1.69 to 1.78 Å", "spin_on_each_atom": {"HSE06": -0.003, "DD-PBE0": -0.003, "r²SCAN": -0.007, "PBEsol": 0.002}, "spin_in_its_sphere_in_HSE06": {"s": -0.004, "p": -0.01, "d": 0.007}, "isotropic_a_MHz": {"HSE06": 17.7, "DD-PBE0": 17.6, "r²SCAN": 19.0, "PBEsol": 13.4}, "axial_b_MHz": {"HSE06": -1.08, "DD-PBE0": -1.09, "r²SCAN": -0.84, "PBEsol": -0.99}, "principal_values_in_HSE06_MHz": [18.9, 18.6, 15.5], "axis_of_b_in_HSE06": "0.69 0.72 0.00"}, {"nucleus": "¹⁴N", "count": 1, "place_Å": "3.68 -3.98 0.00", "from_the_nearest_atom_with_the_most_spin_Å": 2.59, "neighbours": "3 Si at 1.73 to 1.75 Å", "spin_on_each_atom": {"HSE06": 0.111, "DD-PBE0": 0.11, "r²SCAN": 0.117, "PBEsol": 0.12}, "spin_in_its_sphere_in_HSE06": {"s": 0.006, "p": 0.081}, "isotropic_a_MHz": {"HSE06": 6.01, "DD-PBE0": 6.0, "r²SCAN": 6.92, "PBEsol": 4.77}, "core's_part_of_a_in_HSE06_MHz": -3.02, "axial_b_MHz": {"HSE06": 3.17, "DD-PBE0": 3.16, "r²SCAN": 3.28, "PBEsol": 3.11}, "principal_values_in_HSE06_MHz": [12.3, 2.88, 2.81], "axis_of_b_in_HSE06": "-0.09 1.00 0.00", "quadrupole_coupling_eQVzz/h_MHz": {"HSE06": -1.79, "DD-PBE0": -1.8, "r²SCAN": -1.68, "PBEsol": -1.59}, "η_in_HSE06": 0.02}, {"nucleus": "¹⁴N", "count": 2, "place_Å": "2.30 -1.48 -2.77", "from_the_nearest_atom_with_the_most_spin_Å": 2.78, "neighbours": "3 Si at 1.74 to 1.78 Å", "spin_on_each_atom": {"HSE06": 0.105, "DD-PBE0": 0.105, "r²SCAN": 0.118, "PBEsol": 0.123}, "spin_in_its_sphere_in_HSE06": {"s": 0.004, "p": 0.078}, "isotropic_a_MHz": {"HSE06": 4.0, "DD-PBE0": 3.97, "r²SCAN": 5.14, "PBEsol": 2.87}, "core's_part_of_a_in_HSE06_MHz": -2.94, "axial_b_MHz": {"HSE06": 3.11, "DD-PBE0": 3.09, "r²SCAN": 3.41, "PBEsol": 3.31}, "principal_values_in_HSE06_MHz": [10.2, 0.9, 0.89], "axis_of_b_in_HSE06": "0.04 -0.03 1.00", "quadrupole_coupling_eQVzz/h_MHz": {"HSE06": -1.36, "DD-PBE0": -1.37, "r²SCAN": -1.26, "PBEsol": -1.15}, "η_in_HSE06": 0.1}, {"nucleus": "¹⁴N", "count": 1, "place_Å": "-0.49 -1.69 0.00", "from_the_nearest_atom_with_the_most_spin_Å": 3.0, "neighbours": "2 Si at 1.68 Å and 1 Y at 2.20 Å", "spin_on_each_atom": {"HSE06": 0.03, "DD-PBE0": 0.029, "r²SCAN": 0.037, "PBEsol": 0.046}, "spin_in_its_sphere_in_HSE06": {"s": 0.003, "p": 0.021}, "isotropic_a_MHz": {"HSE06": 3.69, "DD-PBE0": 3.69, "r²SCAN": 4.38, "PBEsol": 4.22}, "core's_part_of_a_in_HSE06_MHz": -0.7, "axial_b_MHz": {"HSE06": 0.9, "DD-PBE0": 0.9, "r²SCAN": 1.06, "PBEsol": 1.18}, "principal_values_in_HSE06_MHz": [5.49, 2.8, 2.78], "axis_of_b_in_HSE06": "1.00 -0.03 0.00", "quadrupole_coupling_eQVzz/h_MHz": {"HSE06": 1.6, "DD-PBE0": 1.61, "r²SCAN": 1.56, "PBEsol": 1.44}, "η_in_HSE06": 0.72}, {"nucleus": "²⁹Si", "count": 2, "place_Å": "3.90 -0.81 -2.89", "from_the_nearest_atom_with_the_most_spin_Å": 3.32, "neighbours": "4 N at 1.73 to 1.75 Å", "spin_on_each_atom": {"HSE06": 0.0, "DD-PBE0": 0.0, "r²SCAN": 0.001, "PBEsol": 0.002}, "spin_in_its_sphere_in_HSE06": {"s": -0.001, "p": -0.001, "d": 0.001}, "isotropic_a_MHz": {"HSE06": 2.96, "DD-PBE0": 2.94, "r²SCAN": 3.5, "PBEsol": 2.86}, "axial_b_MHz": {"HSE06": -0.43, "DD-PBE0": -0.43, "r²SCAN": -0.42, "PBEsol": -0.38}, "principal_values_in_HSE06_MHz": [3.43, 3.34, 2.1], "axis_of_b_in_HSE06": "-0.43 -0.31 0.85"}], "zero_field_splitting": {"about": "It's for H = D(Sz² − S(S+1)/3) + E(Sx² − Sy²), and has only the electrons' magnetic dipole interaction, in one spin-polarised determinant. That leaves out spin–orbit coupling, which matters beside heavier atoms, or where two spins share one atom or a diatomic. It isn't corrected for spin contamination, which can change it by tens of per cent. A D or an E under about 150 MHz can be wholly the supercell's, and where E is near D/3, D's sign means little. Unless symmetry makes it zero, a small E beside a large D is rough, and is given only as a bound. It missed its check against 8 measured centres in diamond, SiC and h-BN: HSE06's median error in D's size was 42%, with 6 too large, and PBEsol's was 23%.", "D_MHz": {"HSE06": 37589, "DD-PBE0": 37783, "r²SCAN": 34271, "PBEsol": 25023}, "size_of_E_MHz": {"HSE06": "under 520", "DD-PBE0": "under 530", "r²SCAN": "under 440", "PBEsol": "under 340"}, "axis_in_HSE06": "0.61 0.79 0.00"}, "agreement_between_methods": {"about": "Each is against HSE06. The overlap is 1 − Σ|s − s′|/Σ(|s| + |s′|) over all atoms, and is 1 where their spins are the same. The counts and the mean are over the shells above that have a principal value of 5 MHz or more in HSE06, and the mean is of the changes' sizes, in the principal value whose axis lies nearest to that of HSE06's largest. DD-PBE0 has nearly HSE06's share of exact exchange in this host, so their agreement is little test.", "DD-PBE0": {"overlap_of_the_atoms'_spins": 1.0, "shells_with_the_same_sign_of_a": "6 of 6", "same_strongest_shell": true, "mean_change_in_the_largest_principal_value_percent": 0}, "r²SCAN": {"overlap_of_the_atoms'_spins": 0.95, "shells_with_the_same_sign_of_a": "6 of 6", "same_strongest_shell": true, "mean_change_in_the_largest_principal_value_percent": 14}, "PBEsol": {"overlap_of_the_atoms'_spins": 0.88, "shells_with_the_same_sign_of_a": "6 of 6", "same_strongest_shell": true, "mean_change_in_the_largest_principal_value_percent": 17}}, "host_crystal": {"space_group": "P6_3/m", "primitive_cell_Å": ["0.0000 0.0000 -2.9061", "3.8027 -6.5865 0.0000", "-7.6055 0.0000 0.0000"], "supercell_matrix": [[0, 2, 1], [0, 1, -1], [-4, -1, 0]], "nearest_image_Å": 13.2}, "run_times": ["a rough start in PBEsol or PBEsol+U, an HSE06 relaxation, and the couplings in HSE06 and then in the three other methods, in VASP (168 atoms): 4,670 s on 16 vCPUs (AMD EPYC)."]}